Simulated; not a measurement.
{"formula": "K4(H6TeO6)(P4O12)·2H2O", "space_group": "C2/c", "property": "refractive index and optical absorption", "method": {"name": "r²SCAN by independent particles, moved to HSE06's gap, without excitons, local fields, phonons or spin–orbit coupling", "program": "dft", "known_error": "In our tests on 54 crystals with direct gaps over 1.2 eV, it missed the refractive index measured below the gap by 3% on average, while Abbe numbers were about a quarter too high, and absorption near the edge was often only half the measured."}, "notes": ["If p, d or f levels of Te form a band edge, spin–orbit coupling mixes them, which can brighten a weak or forbidden transition, though not one that parity forbids, and can shrink the spread between polarisations.", "The remaining notes are on the crystal's structure and ground state.", "The gap in r²SCAN is typically 20 to 30% too narrow, by our tests."], "structure": {"cell": {"a": 9.714, "b": 11.409, "c": 17.082, "beta": 99.28}, "sites": [["K", "4e", 0, 0.0742, 0.25], ["K", "4e", 0, 0.7071, 0.25], ["K", "8f", 0.1706, 0.3788, 0.5689], ["H", "8f", 0.0274, 0.1576, 0.0954], ["H", "8f", 0.111, 0.3194, 0.9778], ["H", "8f", 0.1317, 0.129, 0.9265], ["H", "8f", 0.1444, 0.1188, 0.5972], ["H", "8f", 0.2205, 0.3266, 0.9226], ["P", "8f", 0.0097, 0.3548, 0.3651], ["P", "8f", 0.2042, 0.4359, 0.2636], ["Te", "4a", 0, 0, 0], ["O", "8f", 0.0354, 0.4032, 0.0626], ["O", "8f", 0.083, 0.2392, 0.3695], ["O", "8f", 0.0987, 0.1052, 0.0775], ["O", "8f", 0.1008, 0.4521, 0.3286], ["O", "8f", 0.1204, 0.0431, 0.925], ["O", "8f", 0.1235, 0.3393, 0.2045], ["O", "8f", 0.1312, 0.2904, 0.9271], ["O", "8f", 0.1306, 0.1228, 0.5383], ["O", "8f", 0.1628, 0.1198, 0.6984], ["O", "8f", 0.2074, 0.4487, 0.7238]], "relaxed_in": "r²SCAN", "starting_structure": "a measured one from the Crystallography Open Database"}, "values": {"refractive_index_at_long_wavelengths": 1.54, "electronic_permittivity": 2.37, "refractive_index_at_589_nm": 1.55, "refractive_index_at_589_nm_by_polarisation": {"at 43° from a": 1.54, "along b": 1.55, "at 34° from c": 1.56}, "birefringence_at_long_wavelengths": 0.017, "birefringence_at_589_nm": 0.017, "abbe_number": 75, "onset_of_direct_absorption_at_1_per_μm_eV": 6.38, "onset_above_band_gap_eV": 0.44, "onset_of_direct_absorption_at_10_per_μm_eV": 6.99, "direct_absorption_at_589_nm_per_μm": 0, "efficiency_of_an_ideal_solar_cell_0.5_μm_thick_by_direct_absorption_percent": 0.0}, "ground_state": {"method": "r²SCAN", "program": "dft", "energy_above_hull_meV_per_atom": 28, "magnetic_order": "none"}, "notes_on_the_results": {"notes": ["Every transition is moved up by 1.22 eV, which makes the least direct gap 6.00 eV, as in HSE06. The band gap in HSE06 is 5.94 eV, and without phonons nothing is absorbed between the two.", "The transition across r²SCAN's least direct gap, at Γ, is forbidden or nearly so: its Kane energy 2|p|²/m is under 0.01 eV. The first transition at that point whose mean Kane energy is 1 eV or more lies 1.03 eV higher.", "Direct absorption that is under 1 per μm, but can still matter in a thick piece, begins at the least direct gap of 6.00 eV.", "Some polarisation reaches 1 per μm at 6.23 eV, and at 6.58 eV all of them do, a spread of 0.35 eV. The first polarisation lies at 19° from a and the last along b, 90° apart. In between, the strongest absorption falls back to 1.4 per μm, at 6.51 eV.", "Up to 13 eV, the mean ε₂, smoothed by 0.1 eV, has peaks of 0.66 at 7.1 eV, 3.1 at 11.3 eV and 2.9 at 12.0 eV.", "The onsets share the error of HSE06's gap. In our tests on crystals other than halides to which it gave 4 to 6 eV, HSE06 missed 14 measured band gaps by 0.4 eV on average, nearly always too narrow, and 28 edges of absorption by as much, either way."]}, "run_times": {"this_property": ["HSE06 single point with band energies (78 atoms, 9 k-points, bands at 6 k-points): 58 s on 32 vCPUs (Intel Xeon).", "r²SCAN single point with independent-particle optics (78 atoms, 24 k-points, 12-point k-mesh for the optics, 412 bands, k·p interpolation between the k-points): 42 s on 16 vCPUs (AMD EPYC).", "r²SCAN single point with independent-particle optics (78 atoms, 24 k-points, 1 k-point for the optics, 136 empty bands): 27 s on 16 vCPUs (AMD EPYC).", "Together these used 49 vCPU-minutes."]}}